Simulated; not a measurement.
{"molecule": "SnBr2", "what": "The cross section and rate for the ionisation of tin dibromide by electrons, with its polarisability, in the gas", "formula": "Br2Sn", "about": "Each species is calculated as one molecule in vacuum, in its lowest form found. Molecules are chosen to fill series, and some have never been made.", "series": ["The ions of MBr2, in the gas", "The ions of SnBrX, in the gas", "The ions of SnX2, in the gas", "The ions of SnHₙBr2, in the gas", "The ions of SnH₂₋ₙBrₙ, in the gas", "The ions of SnMeₙBr2, in the gas", "The ions of SnMe₂₋ₙBrₙ, in the gas", "The ions of SnFₙBr2, in the gas", "The ions of SnF₂₋ₙBrₙ, in the gas", "The ions of SnClₙBr2, in the gas", "The ions of SnCl₂₋ₙBrₙ, in the gas", "The ions of SnBrₙ, in the gas", "The ions of SnBr2Iₙ, in the gas", "The ions of SnBr₂₋ₙIₙ, in the gas"], "method": {"structure": "The lowest form found of the neutral, a singlet, from starts that the learned potential OrbMol-v2 proposed. It was relaxed in ωB97X-D3(BJ), in PySCF.", "cross_section": "The binary-encounter-Bethe (BEB) model of Kim and Rudd (Phys. Rev. A 50, 3954), a formula with no fitted constant, on the binding and kinetic energies of Hartree–Fock orbitals from PySCF 2.15.1. Those are in def2-TZVP. The level with the largest share (92%) of the orbital that ωB97X-D3(BJ)'s ion lacks is moved to ωB97M-V's vertical ionisation energy, as is any that lies above that, and the others keep Hartree–Fock's energies, which are often too deep. The rates depend strongly on those levels, so they're rougher than the peak. It's the total over all the ions that a collision gives, but leaves out excitation followed by autoionisation. Orbitals of like energies are listed together. Atoms beyond Ne have that basis uncontracted, and SBKJC core potentials, after Huo and Kim (Chem. Phys. Lett. 319, 576). Ionisation from those cores is left out.", "on_G₀W₀'s_levels": "The same sum, on ωB97X-D3(BJ)'s orbitals in that basis, with their binding energies from PySCF's G₀W₀ (density-fitted, by analytic continuation), and with no level moved. Each estimates a band of the photoelectron spectrum, without spin–orbit coupling, though beyond about 20 eV a real band often breaks up into satellites. Levels that DFT puts deeper than 40 eV only keep DFT's energies, and are marked so. A level's make-up is Löwdin's, in the free atoms' orbitals.", "dipole_and_polarisability": "ωB97M-V without its VV10 term, in PySCF, with all electrons in x2c-TZVPPall and diffuse functions. The polarisability is the electronic part alone, from the dipole in small static fields."}, "checks_against_measurements": ["On 13 measured peak cross sections of main-group molecules (etchants, CO2 and halides of Si, Ga, Ge and Sn), BEB on Hartree–Fock's levels is off by a mean of 1.54 Å² (20.6%), and it misses the limits that were set beforehand (20% in values, 50% in their differences, and 85% of those with the right sign). Its mean signed error is -9.8%, and its largest is 3.71 Å². Its differences between related molecules are 38% off, and 10 of the 11 that are clearly not zero have the right sign. On those 13, BEB on G₀W₀'s levels is off by 22.7%, and misses the limits too. On 7 more (alcohols, oxides of nitrogen and C2H2), which are too few to judge, the two are off by 12.5% and 20.6%, or 16.1% and 19.5% with a rough value for SiMe4.", "The rates, and the cross sections away from the peak, aren't checked.", "On 240 measured photoelectron bands up to 20 eV, of 50 small closed-shell molecules with no metal (matched in order), G₀W₀ is off by a mean of 0.24 eV (1.6%) and at most 1.0 eV, which passes the limit of 3% that was set beforehand. On 58 measured first bands of closed shells, many with heavy atoms, G₀W₀ is off by a mean of 0.15 eV (1.3%) and at most 0.5 eV, which passes the limit of 3% that was set beforehand. Radicals' aren't checked.", "On 16 measured polarisabilities (of hydrides, halides, three metallocenes and OsO4), ωB97M-V is off by a mean of 0.31 Å³ (3.6%), which passes the limit of 6% that was set beforehand, as do its trends. It had no case like this one, so this counts as unchecked."], "vertical_ionisation_energy_eV": {"ωB97M-V": 9.66, "PBE0-D3(BJ)": 9.54, "r²SCAN-D4": 9.5, "B2GP-PLYP-D3(BJ)": 9.65, "CCSD(T)": 9.71}, "Hartree–Fock_orbitals_[binding_eV,kinetic_eV,electrons]": [[9.7, 14.7, 2, "moved to the ionisation energy"], [10.9, 18.8, 2], [11.2, 17.5, 2], [11.8, 15.8, 2], [12.0, 15.3, 2], [12.7, 16.6, 2], [16.6, 11.1, 2], [27.7, 12.8, 4]], "BEB_cross_section_Å²": {"10 eV": 0.0706, "12 eV": 0.799, "15 eV": 3.15, "20 eV": 6.44, "30 eV": 10.0, "50 eV": 12.1, "70 eV": 12.0, "100 eV": 11.0, "200 eV": 8.06, "500 eV": 4.43, "1000 eV": 2.61}, "its_peak": {"eV": 57, "Å²": 12.2}, "BEB_rate_coefficient_for_Maxwellian_electrons_m³_per_s": {"kT = 2 eV": {"value": 4.8e-16, "with_the_methods'_highest_and_lowest_ionisation_energies": [4.8e-16, 5.1e-16]}, "kT = 3 eV": {"value": 3.8e-15, "with_the_methods'_highest_and_lowest_ionisation_energies": [3.8e-15, 3.9e-15]}, "kT = 5 eV": {"value": 2.3e-14, "with_the_methods'_highest_and_lowest_ionisation_energies": [2.3e-14, 2.3e-14]}, "kT = 10 eV": {"value": 1e-13, "with_the_methods'_highest_and_lowest_ionisation_energies": [1e-13, 1.1e-13]}}, "on_G₀W₀'s_levels": {"G₀W₀_levels_[binding_eV,kinetic_eV,electrons,make-up]": [[9.7, 15.7, 2, "57% Br 4p, 24% Sn 5s"], [10.3, 19.0, 2, "99% Br 4p"], [10.6, 17.7, 2, "99% Br 4p"], [11.3, 15.3, 4, "85% Br 4p"], [12.1, 16.6, 2, "82% Br 4p"], [15.6, 10.9, 2, "55% Sn 5s, 36% Br 4p"], [23.7, 12.9, 4, "88% Br 4s"]], "BEB_cross_section_Å²": {"10 eV": 0.0607, "12 eV": 1.17, "15 eV": 3.8, "20 eV": 7.32, "30 eV": 11.2, "50 eV": 13.3, "70 eV": 13.1, "100 eV": 12.0, "200 eV": 8.67, "500 eV": 4.74, "1000 eV": 2.79}, "its_peak": {"eV": 55, "Å²": 13.4}, "BEB_rate_coefficient_for_Maxwellian_electrons_m³_per_s": {"kT = 2 eV": 6e-16, "kT = 3 eV": 4.6e-15, "kT = 5 eV": 2.7e-14, "kT = 10 eV": 1.2e-13}, "agreement": "Its first level, at 9.70 eV, is within 1% of ωB97M-V's vertical ionisation energy without its spin–orbit shift. Its peak is 9% above that on Hartree–Fock's levels, and its rate at kT = 3 eV is 20% above theirs."}, "in_ωB97M-V": {"dipole_moment_D": 2.94, "mean_polarisability_Å³": 13.0}, "atoms_in_ωB97X-D3(BJ)_Å": "Sn 0.000 0.000 0.000; Br -2.258 -0.976 0.382; Br 0.897 -1.770 -1.503", "run_times": ["ωB97X-D3(BJ) relaxations of a neutral species, with its vibrations, and its single points in four functionals and with spin–orbit coupling, and its ions at that structure, its Hartree–Fock orbitals and its dipole in small fields, in PySCF (3 atoms): 214 s on 4 vCPUs (AMD EPYC).", "ωB97X-D3(BJ) single points of a neutral and its cation, with the neutral's Hartree–Fock orbitals and G0W0 levels, in PySCF (3 atoms): 63 s on 4 vCPUs (Intel Xeon)."]}